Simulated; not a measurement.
{"material": "amorphous Ti₂Y₂O₇ on monolayer MoS₂", "family": "amorphous insulators on monolayer channels", "design": {"channel": "MoS2", "host": "Y", "guest": "Ti", "share": 0.5, "nitrogen": 0}, "what": "one periodic stack of amorphous Ti₂Y₂O₇ and monolayer MoS₂, with two interfaces", "formula": "Mo12Ti20Y20H8O74S24", "method": "A stack is periodic, with one perfect trigonal prismatic sheet of 12 formula units between the two faces of a film of the insulator. The film was melted and quenched alone by the learned potential PET-MAD, with every mass set to 25 u, and four hydrogens on each face, which extra anions balance (two H₂O in an oxide). Restraints kept it within 21 Å, the anions apart, and each hydrogen on an anion near its face. That potential, with D3's dispersion, laid the sheet on the film and set the stack's height. Then r²SCAN+rVV10 relaxed its atoms for up to about eight steps at Γ, and r²SCAN at one other k-point lined up the sheet and the film's middle by the potentials at their atoms. The insulator's edges are medians over 6 cells of the glass alone, which PET-MAD quenched and r²SCAN relaxed. They are from PBE0 with 1/ε∞ of exact exchange, in one snapshot of PET-MAD's zero-point and 300 K vibrations. The sheet is cut from the 2H crystal, as r²SCAN+rVV10 relaxes that. Its edges are the free sheet's in HSE06, each moved as spin–orbit coupling moves r²SCAN's. The code is our DFT code, but for the crystal, the spin–orbit shifts and the glass's ε∞, which are VASP's.", "check_against_measurements": {"summary": "This method failed its check, against 20 barriers for holes by photoemission on MoS₂ and WS₂ of one or more layers. A change of insulator was 1.31 eV off (root mean square), where 0.5 was allowed and predicting no change gives 1.28. The values were 1.0 eV off, and the worst, one each of TiO₂ and ZnO, 2.5 eV. Three changes of channel on silica were 0.95 eV off, against 0.57. Six conduction edges by internal photoemission were from 0.4 eV too low to 1.4 eV too high. These figures are from before hydrogen was tethered to the anions in the melt. The channel's gap, which the barrier for electrons subtracts, is unchecked, as are the density, the permittivity and the bonds.", "properties": {}}, "caveats": ["The barriers rest on the dipoles of the film's faces, which the potential and the assumed amount of hydrogen set, and the standard errors leave that out. The potential feels no long-range field, and nothing keeps a film unpolarised. So a stack's barriers are for the film's middle, between faces whose own can differ by 2 eV. An insulator that is grown on a sheet may meet it quite differently, and its screening of the sheet's gap isn't included.", "A stack has a gap if r²SCAN gives it over 0.3 eV at its one k-point. The others are averaged in, and the mean is unsound if they are the majority.", "By our own rule, a cell is partly crystallised if its cations' strongest Bragg peak is over half a perfect crystal's. Glassy ones have 0.15 to 0.4 of it, and some lie between.", "The hybrid's gaps of these glasses can miss those of real films by about 2 eV either way. Silica's is 9.9 eV against a measured 8.9 (Afanas'ev and Stesmans, 2000).", "The quick quench leaves defects in some films, such as molecules of water, or silicon with under four anions."], "against_photoemission": "This very pair wasn't compared. In the check's TiO₂ on monolayer MoS₂, the barrier for holes is within 0.1 eV of one group's measured value. In the check's TiO₂ on multilayer MoS₂, the barrier for holes is 2.49 eV above one group's measured value. Those two groups' measurements conflict by about 2.5 eV, once the calculated change with thickness is allowed for. This design may miss by another amount.", "this_stack": {"electron_barrier_ev": 1.981, "hole_barrier_ev": 1.153, "r2scan_gap_at_one_k_point_ev": 2.116}, "mean_of_all_stacks": {"electron_barrier_ev": 2.047, "hole_barrier_ev": 1.086, "percent_with_a_gap": 100.0}, "partly_crystallised": false, "strongest_bragg_peak_of_the_cations": 0.317, "closest_pair_across_without_hydrogen": {"atoms": "S–O", "angstrom": 2.9}, "hydrogens_on_no_anion": 0, "oxygens_with_two_or_more_hydrogens": 0, "quench_ps": 14.7, "structure_from_learned_potential": {"lattice_angstrom": [[11.0, 0.0, 0.0], [-5.5, 9.526, 0.0], [0.0, 0.0, 24.02]], "sites_fractional": [["Mo", 0.1603, 0.6448, 0.0623], ["S", 0.8256, 0.3126, 0.9982], ["S", 0.8287, 0.3114, 0.1275], ["Mo", 0.3273, 0.979, 0.0629], ["S", 0.9928, 0.6452, 0.9984], ["S", 0.9959, 0.6478, 0.1279], ["Mo", 0.1621, 0.1453, 0.0613], ["S", 0.8276, 0.8115, 0.9975], ["S", 0.8275, 0.8131, 0.1269], ["Mo", 0.3263, 0.477, 0.0599], ["S", 0.9939, 0.1448, 0.9968], ["S", 0.9947, 0.1453, 0.1249], ["Mo", 0.4935, 0.8113, 0.062], ["S", 0.1597, 0.4794, 0.9961], ["S", 0.162, 0.4773, 0.1253], ["Mo", 0.4934, 0.311, 0.0629], ["S", 0.1614, 0.9779, 0.9976], ["S", 0.1608, 0.9805, 0.127], ["Mo", 0.6603, 0.6452, 0.0625], ["S", 0.329, 0.3108, 0.9963], ["S", 0.326, 0.3129, 0.1261], ["Mo", 0.8264, 0.9779, 0.0617], ["S", 0.4956, 0.6462, 0.9965], ["S", 0.489, 0.6411, 0.1246], ["Mo", 0.66, 0.145, 0.0628], ["S", 0.3271, 0.8127, 0.9979], ["S", 0.3265, 0.8112, 0.1274], ["Mo", 0.8283, 0.479, 0.064], ["S", 0.4939, 0.1448, 0.9982], ["S", 0.4936, 0.145, 0.1278], ["Mo", 0.9946, 0.813, 0.0626], ["S", 0.6628, 0.4781, 0.9999], ["S", 0.6598, 0.4792, 0.1281], ["Mo", 0.9942, 0.3124, 0.0612], ["S", 0.66, 0.9793, 0.9975], ["S", 0.6606, 0.9782, 0.1269], ["O", 0.3582, 0.5503, 0.8562], ["O", 0.6708, 0.9087, 0.8191], ["O", 0.5433, 0.6753, 0.5397], ["Y", 0.9175, 0.5618, 0.4965], ["O", 0.4495, 0.3589, 0.5467], ["O", 0.7904, 0.851, 0.456], ["O", 0.5674, 0.6034, 0.7871], ["Ti", 0.5653, 0.7846, 0.2995], ["O", 0.5295, 0.6673, 0.4386], ["O", 0.9302, 0.5457, 0.5901], ["O", 0.7451, 0.0569, 0.4897], ["Y", 0.6569, 0.131, 0.5581], ["O", 0.3383, 0.3148, 0.8088], ["O", 0.9338, 0.4235, 0.4231], ["O", 0.227, 0.4242, 0.6208], ["O", 0.9702, 0.9981, 0.658], ["Ti", 0.8684, 0.4232, 0.6482], ["Ti", 0.2303, 0.2982, 0.567], ["Y", 0.9956, 0.0991, 0.3407], ["Y", 0.6305, 0.1401, 0.699], ["O", 0.4817, 0.9038, 0.2605], ["O", 0.1936, 0.9887, 0.725], ["Y", 0.2852, 0.9422, 0.4822], ["O", 0.6843, 0.5532, 0.4956], ["Ti", 0.8106, 0.2165, 0.4392], ["O", 0.8656, 0.5933, 0.7855], ["O", 0.2418, 0.7959, 0.6891], ["O", 0.2724, 0.6148, 0.423], ["O", 0.8142, 0.2431, 0.6258], ["O", 0.1214, 0.9518, 0.4282], ["Y", 0.294, 0.6437, 0.5167], ["O", 0.0608, 0.1576, 0.4332], ["Ti", 0.3283, 0.0686, 0.3458], ["Ti", 0.3819, 0.1524, 0.5814], ["O", 0.4636, 0.4441, 0.6945], ["Y", 0.6656, 0.1113, 0.3225], ["O", 0.9942, 0.2106, 0.2524], ["O", 0.5976, 0.7481, 0.2265], ["O", 0.6515, 0.1828, 0.4074], ["O", 0.5123, 0.1639, 0.6286], ["Y", 0.5793, 0.3076, 0.4532], ["O", 0.5857, 0.8984, 0.3671], ["O", 0.8531, 0.1549, 0.3763], ["Ti", 0.475, 0.5005, 0.5003], ["O", 0.2737, 0.2069, 0.6251], ["O", 0.7663, 0.8856, 0.5588], ["O", 0.5756, 0.9557, 0.6239], ["Ti", 0.471, 0.4781, 0.8398], ["O", 0.1798, 0.3037, 0.7192], ["Ti", 0.4074, 0.7923, 0.4008], ["O", 0.7581, 0.9701, 0.2881], ["O", 0.7248, 0.3925, 0.6929], ["Ti", 0.8259, 0.9987, 0.7797], ["Y", 0.9775, 0.0054, 0.5083], ["Y", 0.0756, 0.6254, 0.7541], ["O", 0.2543, 0.965, 0.575], ["Ti", 0.748, 0.7012, 0.5568], ["O", 0.9097, 0.8558, 0.3481], ["O", 0.765, 0.3182, 0.5032], ["O", 0.4854, 0.912, 0.7277], ["O", 0.4619, 0.1287, 0.7522], ["Ti", 0.639, 0.8426, 0.488], ["O", 0.2817, 0.4404, 0.5109], ["Y", 0.7099, 0.5883, 0.7203], ["Y", 0.0069, 0.2238, 0.6589], ["O", 0.6045, 0.4697, 0.8845], ["O", 0.2348, 0.1784, 0.3511], ["Ti", 0.3331, 0.4936, 0.6859], ["O", 0.178, 0.921, 0.3065], ["O", 0.2773, 0.5653, 0.7464], ["O", 0.0333, 0.6526, 0.3296], ["Y", 0.4592, 0.7401, 0.7952], ["Ti", 0.9932, 0.9071, 0.7165], ["O", 0.9252, 0.6703, 0.4169], ["Ti", 0.3269, 0.9347, 0.7485], ["O", 0.0085, 0.4465, 0.6934], ["O", 0.0544, 0.4902, 0.8289], ["Ti", 0.0438, 0.8201, 0.369], ["O", 0.3131, 0.8817, 0.3834], ["O", 0.7217, 0.6684, 0.6285], ["O", 0.9944, 0.0001, 0.7817], ["O", 0.4805, 0.1317, 0.5183], ["Y", 0.1642, 0.3718, 0.8041], ["O", 0.9361, 0.7811, 0.5428], ["O", 0.5694, 0.6341, 0.3286], ["Y", 0.7204, 0.6723, 0.3976], ["Ti", 0.0329, 0.3884, 0.2811], ["O", 0.3816, 0.1303, 0.421], ["O", 0.133, 0.3723, 0.3357], ["Ti", 0.4103, 0.8093, 0.6545], ["O", 0.7982, 0.0759, 0.713], ["O", 0.0399, 0.1906, 0.5671], ["O", 0.4085, 0.38, 0.4327], ["O", 0.9337, 0.1894, 0.8165], ["O", 0.1412, 0.7124, 0.508], ["O", 0.7841, 0.821, 0.7304], ["O", 0.705, 0.4592, 0.3799], ["O", 0.457, 0.8541, 0.4788], ["O", 0.1312, 0.5455, 0.2441], ["O", 0.4793, 0.6937, 0.6705], ["O", 0.4821, 0.1417, 0.3088], ["Ti", 0.8829, 0.4945, 0.3649], ["O", 0.8592, 0.3614, 0.3075], ["Y", 0.7217, 0.8746, 0.652], ["O", 0.9695, 0.7298, 0.6933], ["Y", 0.2334, 0.7535, 0.2815], ["O", 0.2899, 0.7228, 0.5981], ["Y", 0.3333, 0.2215, 0.7228], ["Ti", 0.2383, 0.1858, 0.4328], ["O", 0.2715, 0.8053, 0.8022], ["O", 0.3693, 0.6901, 0.3249], ["O", 0.2233, 0.1429, 0.511], ["Y", 0.1043, 0.7639, 0.6094], ["Y", 0.3437, 0.499, 0.3703], ["H", 0.9841, 0.1821, 0.2137], ["H", 0.6159, 0.6712, 0.224], ["H", 0.7765, 0.9607, 0.2496], ["H", 0.5084, 0.9226, 0.2218], ["H", 0.0812, 0.5406, 0.8635], ["H", 0.6839, 0.5567, 0.8959], ["H", 0.8805, 0.2273, 0.8334], ["H", 0.828, 0.5398, 0.8189]]}, "structure_after_r2scan": {"lattice_angstrom": [[11.0, 0.0, 0.0], [-5.5, 9.526, 0.0], [0.0, 0.0, 24.02]], "sites_fractional": [["Mo", 0.1617, 0.5826, 0.0609], ["S", 0.8288, 0.2502, 0.9956], ["S", 0.8284, 0.2486, 0.1259], ["Mo", 0.3283, 0.9154, 0.0609], ["S", 0.9949, 0.5823, 0.9959], ["S", 0.9954, 0.5834, 0.1259], ["Mo", 0.1622, 0.0825, 0.0607], ["S", 0.8279, 0.7485, 0.9955], ["S", 0.8275, 0.749, 0.1256], ["Mo", 0.3278, 0.415, 0.0598], ["S", 0.9953, 0.0825, 0.9955], ["S", 0.9947, 0.082, 0.1253], ["Mo", 0.495, 0.7493, 0.061], ["S", 0.1609, 0.416, 0.9952], ["S", 0.1621, 0.4155, 0.1254], ["Mo", 0.4951, 0.2492, 0.0609], ["S", 0.1619, 0.9156, 0.9958], ["S", 0.1617, 0.9155, 0.126], ["Mo", 0.6613, 0.5815, 0.0605], ["S", 0.3287, 0.2485, 0.9952], ["S", 0.3283, 0.2496, 0.1256], ["Mo", 0.8277, 0.9156, 0.0603], ["S", 0.4952, 0.5832, 0.9956], ["S", 0.4933, 0.5802, 0.1247], ["Mo", 0.662, 0.0829, 0.0602], ["S", 0.3284, 0.7491, 0.9958], ["S", 0.3283, 0.7489, 0.1263], ["Mo", 0.8287, 0.416, 0.0614], ["S", 0.4945, 0.0823, 0.9956], ["S", 0.4955, 0.0825, 0.1257], ["Mo", 0.9948, 0.7492, 0.0607], ["S", 0.6628, 0.4147, 0.9965], ["S", 0.6614, 0.4157, 0.1262], ["Mo", 0.9951, 0.2493, 0.0605], ["S", 0.6611, 0.9155, 0.9953], ["S", 0.6622, 0.9175, 0.1251], ["O", 0.3608, 0.5747, 0.8572], ["O", 0.6719, 0.9313, 0.819], ["O", 0.5422, 0.6931, 0.5404], ["Y", 0.9174, 0.5785, 0.4964], ["O", 0.45, 0.3758, 0.5473], ["O", 0.79, 0.8681, 0.4567], ["O", 0.5692, 0.6259, 0.788], ["Ti", 0.5594, 0.7967, 0.3001], ["O", 0.5303, 0.6834, 0.4399], ["O", 0.927, 0.5656, 0.59], ["O", 0.7484, 0.0761, 0.4894], ["Y", 0.6586, 0.1504, 0.5578], ["O", 0.3421, 0.3401, 0.8097], ["O", 0.9342, 0.4395, 0.4221], ["O", 0.2309, 0.4446, 0.6215], ["O", 0.9711, 0.0186, 0.6587], ["Ti", 0.8685, 0.4433, 0.6482], ["Ti", 0.2331, 0.3173, 0.5684], ["Y", 0.9955, 0.115, 0.3408], ["Y", 0.6322, 0.1618, 0.6989], ["O", 0.4767, 0.9217, 0.2623], ["O", 0.1936, 0.0099, 0.7277], ["Y", 0.2838, 0.96, 0.4832], ["O", 0.6863, 0.5724, 0.4962], ["Ti", 0.81, 0.2334, 0.4383], ["O", 0.8656, 0.6114, 0.786], ["O", 0.243, 0.8189, 0.6898], ["O", 0.2737, 0.6323, 0.425], ["O", 0.8157, 0.2632, 0.6261], ["O", 0.1209, 0.9682, 0.4275], ["Y", 0.2953, 0.6622, 0.5187], ["O", 0.0595, 0.1725, 0.4329], ["Ti", 0.3263, 0.0857, 0.3456], ["Ti", 0.385, 0.1723, 0.5814], ["O", 0.4649, 0.4655, 0.6959], ["Y", 0.6629, 0.1253, 0.3219], ["O", 0.9934, 0.222, 0.2523], ["O", 0.5668, 0.7472, 0.2257], ["O", 0.6497, 0.1977, 0.4071], ["O", 0.5192, 0.1868, 0.6271], ["Y", 0.5782, 0.324, 0.4531], ["O", 0.5826, 0.9137, 0.367], ["O", 0.8513, 0.1705, 0.3748], ["Ti", 0.4771, 0.5198, 0.5011], ["O", 0.2769, 0.2263, 0.626], ["O", 0.7645, 0.9043, 0.559], ["O", 0.5763, 0.9749, 0.6241], ["Ti", 0.4741, 0.5034, 0.8415], ["O", 0.1815, 0.3268, 0.7201], ["Ti", 0.4057, 0.8099, 0.4016], ["O", 0.7503, 0.9783, 0.2862], ["O", 0.7252, 0.4125, 0.6932], ["Ti", 0.8274, 0.0213, 0.7797], ["Y", 0.9758, 0.0271, 0.509], ["Y", 0.0771, 0.6477, 0.7538], ["O", 0.2586, 0.9838, 0.5761], ["Ti", 0.7515, 0.7219, 0.557], ["O", 0.9079, 0.8727, 0.3488], ["O", 0.7647, 0.336, 0.5021], ["O", 0.4869, 0.9339, 0.728], ["O", 0.4631, 0.1509, 0.7516], ["Ti", 0.6384, 0.8596, 0.4884], ["O", 0.2845, 0.4596, 0.5121], ["Y", 0.7112, 0.6087, 0.7208], ["Y", 0.008, 0.2455, 0.6598], ["O", 0.604, 0.4981, 0.89], ["O", 0.2342, 0.1971, 0.3512], ["Ti", 0.3348, 0.5158, 0.6869], ["O", 0.1768, 0.937, 0.3067], ["O", 0.278, 0.5879, 0.7472], ["O", 0.0308, 0.6685, 0.3297], ["Y", 0.4599, 0.7631, 0.7957], ["Ti", 0.9932, 0.9272, 0.7173], ["O", 0.9247, 0.6865, 0.4173], ["Ti", 0.3278, 0.9564, 0.749], ["O", 0.0104, 0.4691, 0.693], ["O", 0.0582, 0.515, 0.8293], ["Ti", 0.042, 0.8363, 0.3696], ["O", 0.3098, 0.8969, 0.3835], ["O", 0.7239, 0.6896, 0.6288], ["O", 0.9948, 0.0212, 0.7827], ["O", 0.481, 0.1496, 0.5178], ["Y", 0.1675, 0.3962, 0.8052], ["O", 0.9395, 0.8055, 0.5434], ["O", 0.5672, 0.6497, 0.3298], ["Y", 0.7209, 0.6892, 0.3981], ["Ti", 0.0315, 0.4022, 0.2801], ["O", 0.3795, 0.1465, 0.4209], ["O", 0.1314, 0.3892, 0.3354], ["Ti", 0.4114, 0.8304, 0.6555], ["O", 0.799, 0.0961, 0.7126], ["O", 0.0419, 0.2115, 0.5683], ["O", 0.4078, 0.397, 0.4335], ["O", 0.9362, 0.2147, 0.8151], ["O", 0.1414, 0.7307, 0.5097], ["O", 0.7855, 0.8418, 0.7309], ["O", 0.7047, 0.4758, 0.3806], ["O", 0.4571, 0.8723, 0.4796], ["O", 0.1303, 0.5603, 0.2438], ["O", 0.4819, 0.716, 0.6724], ["O", 0.4816, 0.1604, 0.3094], ["Ti", 0.8815, 0.509, 0.3643], ["O", 0.8581, 0.3765, 0.3067], ["Y", 0.7228, 0.8951, 0.6524], ["O", 0.9708, 0.7506, 0.694], ["Y", 0.2313, 0.7679, 0.2834], ["O", 0.2872, 0.7366, 0.6007], ["Y", 0.3335, 0.2432, 0.7242], ["Ti", 0.2385, 0.2035, 0.4331], ["O", 0.2734, 0.8266, 0.8026], ["O", 0.366, 0.7039, 0.3266], ["O", 0.2222, 0.1591, 0.5111], ["Y", 0.1043, 0.7828, 0.6095], ["Y", 0.3412, 0.5146, 0.3717], ["H", 0.9843, 0.1891, 0.2145], ["H", 0.5777, 0.6655, 0.2249], ["H", 0.7702, 0.9715, 0.2475], ["H", 0.5014, 0.9346, 0.2233], ["H", 0.0887, 0.5703, 0.8628], ["H", 0.6881, 0.5832, 0.9003], ["H", 0.8828, 0.2531, 0.8317], ["H", 0.8314, 0.5584, 0.82]]}, "definitions": "The barrier for holes is the channel's valence edge less the insulator's, and that for electrons is the insulator's conduction edge less the channel's. By our own rule, the glass's valence edge passes over one filled level for every 20 anions, which in oxides usually puts it 0.2 to 0.7 eV under the highest, and with nitrogen can put it further. Its conduction edge passes over up to as many empty levels that are spread over fewer than ten atoms.", "run_times": ["r²SCAN and HSE06 on the channel in our DFT code, 2 runs (3 to 12 atoms): 8 to 30 s each on 16 vCPUs (AMD EPYC, Intel Xeon).", "melt, quench and vibrations of the glass with PET-MAD, 6 runs (99 atoms): 2,020 to 2,360 s each on 4 vCPUs (AMD EPYC).", "r²SCAN relaxation of the glass in our DFT code, 6 runs (99 atoms): 101 to 805 s each on 16 vCPUs (AMD EPYC, Intel Xeon).", "levels of the glass in our DFT code, once with HSE06 and twice with dielectric-dependent PBE0, 6 runs (99 atoms): 215 to 1,195 s each on 16 vCPUs (AMD EPYC, Intel Xeon).", "melt and quench of the film with PET-MAD, 16 runs (122 atoms): 1,054 to 2,323 s each on 4 vCPUs (AMD EPYC, Intel Xeon).", "relaxation of the sheet on the film with PET-MAD and D3, 16 runs (158 atoms): 390 to 633 s each on 4 vCPUs (AMD EPYC, Intel Xeon).", "r²SCAN+rVV10 relaxation of the stack in our DFT code, 16 runs (158 atoms): 59 to 191 s each on 16 vCPUs (AMD EPYC, Intel Xeon)."]}